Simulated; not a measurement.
{"formula": "MgSn(BO3)2", "space_group": "R-3", "property": "point defect", "of": {"defect": "F on O's site"}, "method": {"name": "HSE06 supercell at one k-point, with the atoms held where r²SCAN left them after a search in PBEsol, and corrected for its size", "program": "VASP 6.6.1, with our DFT code for the band gap and the permittivities, and pydefect 0.10.1 for the correction", "known_error": "Twenty donors' levels were 0.13 eV from measured ones on average, but the eight deeper than 0.1 eV were 0.3 off and the worst 1.2."}, "notes": ["Charges from +1 to −1 were calculated, in a supercell of 110 atoms whose images lie 10.3 Å apart. There, at one mean-value k-point, away from Γ, VASP relaxed eight defect structures with PBEsol, and then, with r²SCAN, the best at each charge that the defect held. A relaxation stops, often at its first step in the second functional, once it is predicted to gain under 4 meV more in the first or 8 meV in the second, and that gain is counted. One that runs out of steps may have up to 50 meV left. The size correction (after Kumagai and Oba) uses a static permittivity of 7.4 to 8.4 by axis.", "VASP then ran HSE06 on three of the defect's structures and on the perfect cell, with the atoms held. Those are the states that were stable in r²SCAN or might become so, and the hybrid hasn't tested any other charge. The valence-band top is the perfect cell's highest level, moved by r²SCAN's step from its k-point to the true top, and the gap of 5.8 eV is HSE06's by our DFT code. These values leave out spin–orbit coupling, which hardly changes the ground state's gap.", "Only the nearest neighbours are listed, so longer bonds may be left out.", "The remaining notes are on the crystal's structure and ground state.", "The gap in r²SCAN is typically 20 to 30% too narrow, by our tests."], "caution": "Some of these results are doubtful; see the notes after them.", "structure": {"cell": {"a": 4.715, "c": 14.937}, "sites": [["Mg", "3a", 0, 0, 0], ["Sn", "3b", 0, 0, 0.5], ["B", "6c", 0, 0, 0.248], ["O", "18f", 0.0024, 0.2932, 0.2485]], "relaxed_in": "r²SCAN", "starting_structure": "a calculated one from the Materials Project"}, "values": {"host_band_gap_eV": 5.84, "stable_charges": [1, -1], "further_charges_may_be_stable": true, "transition_levels": [{"charges": "+1/-1", "above_valence_band_eV": 4.6, "below_conduction_band_eV": 1.24}]}, "ground_state": {"method": "r²SCAN", "program": "our DFT code", "energy_above_hull_meV_per_atom": 0, "magnetic_order": "none"}, "notes_on_the_results": {"notes": ["As the Fermi level rises through the gap, the defect's charge goes from +1 to −1. (+1/−1) lies 4.60 eV above the valence-band top and 1.24 eV below the conduction-band bottom. It takes more than one electron at once, but there the charge 0 lies 0.01 eV higher, so near that a negative U isn't shown.", "Counting from the valence-band top, the study from r²SCAN's energies, in the same gap, has (+1/0) at 4.61 eV; (0/−1) at 4.67 eV.", "At a charge of +1, it has 1 B at 1.45 Å and 1 Mg at 2.24 Å, where O had 1 B at 1.38 Å, 1 Sn at 2.07 Å and 1 Mg at 2.11 Å (of which 1 Sn is now 2.35 Å away). At a charge of −1, it has 1 B at 1.39 Å and 1 Mg at 2.00 Å, where O had 1 B at 1.38 Å, 1 Sn at 2.07 Å and 1 Mg at 2.11 Å (of which 1 Sn is now 2.66 Å away), and lies 0.6 Å off the site.", "HSE06 often makes so wide a gap too narrow, by a few tenths of an eV or, in the widest, by over 2 eV, so levels may lie further from one edge or both than is given, and one just inside the true gap may be missed."]}, "run_times": {"this_property": ["Our DFT code, r²SCAN single point (10 atoms, 100 k-points): 6 s on 4 vCPUs (AMD EPYC).", "Our DFT code, HSE06 single point with band energies (10 atoms, 4×4×4 k-mesh, bands at 1 k-point): 15 s on 16 vCPUs (AMD EPYC).", "Our DFT code, r²SCAN single point with band energies (10 atoms, 200 k-points, bands at 4 k-points): 8 s on 4 vCPUs (AMD EPYC).", "Our DFT code, r²SCAN DFPT Γ-point phonons, permittivity and Born charges with their ground state (10 atoms, 100 k-points, further k-points of its own for the field's response): 16 s on 16 vCPUs (AMD EPYC).", "pydefect, finite-size charge corrections, 9 runs: 2 to 4 s each on 4 vCPUs, summing to 23 s.", "Its runs, timed or not, include those on the perfect crystal, and the semilocal search for the defect's structures."]}}